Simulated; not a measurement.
{"formula": "TiTaCAs", "space_group": "P-6m2", "property": "orbital make-up of the electronic states", "method": {"name": "r²SCAN, with Löwdin's projections of the states", "program": "our DFT code", "known_error": "In our tests on 61 crystals, our DFT code and VASP agreed within 0.05 eV on a centre and 1 point on a share nine times in ten, but another choice of orbitals often changes a share by 10 to 60% of itself, and typically moves a centre by 0.1 eV, or by 0.3 for an early metal's d and 0.7 for a metal's p."}, "notes": ["Our DFT code projects the states on free atoms' orbitals, made orthogonal by Löwdin's method, and our own script averages over energy, so counts and shares are approximate.", "A shell's centre is the mean energy of the middle 80% of its filled states, over all its element's atoms, and its marks are the means around their 10% and 90% points. Its count includes its share of the bonds, so a formally empty shell has one too.", "Energies are from the Fermi level, and states are counted down to −17 eV. A shell may have gaps between its marks, so its centre is a mean and needn't be a level. Weight in a distant band can pull a mark far out, and the centre too.", "Densities of states are of both spins, and are converged to about 5%, except beside narrow peaks and in dips. Those at the Fermi level are averaged over about 0.1 eV, so beside a steep edge they take in its tail.", "The rest of the states lies in shells that aren't named, such as most elements' outer s, or in no orbital, as between the atoms. Most metals' empty p shells aren't projected on, so their neighbours' counts and shares take in part of that weight.", "These states are calculated without spin–orbit coupling, which would split Ta 5d."], "values": {"filled_shells": {"Ti 3d": {"electrons_per_atom": 2.9, "centre_eV": -2.75, "lower_mark_eV": -7.4, "upper_mark_eV": -0.5}, "Ta 5d": {"electrons_per_atom": 3.9, "centre_eV": null, "lower_mark_eV": null, "upper_mark_eV": -0.8}, "C 2p": {"electrons_per_atom": 3.4, "centre_eV": -4.22, "lower_mark_eV": -6.0, "upper_mark_eV": -2.6}, "As 4s": {"electrons_per_atom": 1.5, "centre_eV": -11.65, "lower_mark_eV": -13.3, "upper_mark_eV": -8.3}, "As 4p": {"electrons_per_atom": 3.7, "centre_eV": -3.76, "lower_mark_eV": -6.5, "upper_mark_eV": -1.1}}, "states_at_the_fermi_level_per_eV_per_atom": 0.21, "mean_states_per_eV_per_atom_in_ranges_from_the_fermi_level": {"−1.5 to 0 eV": 0.42, "−0.3 to 0 eV": 0.25, "0 to 0.3 eV": 0.22, "0 to 1.5 eV": 0.36}, "shares_at_the_fermi_level_percent": {"Ti 3d": 44, "Ta 5d": 43, "As 4p": 6, "C 2p": 4, "As 4s": 1, "the rest": 2}, "states_at_the_fermi_level_per_eV_per_atom_of_its_element": {"Ti 3d": 0.37, "Ta 5d": 0.36, "C 2p": 0.032, "As 4s": 0.009, "As 4p": 0.049}}, "structure": {"cell": {"a": 3.268, "c": 11.822}, "sites": [["Ti", "2g", 0, 0, 0.3487], ["Ta", "2h", "1/3", "2/3", 0.1565], ["C", "2i", "2/3", "1/3", 0.2551], ["As", "1a", 0, 0, 0], ["As", "1d", "1/3", "2/3", 0.5]], "relaxed_in": "r²SCAN", "starting_structure": "a calculated one from the Open Quantum Materials Database"}, "ground_state": {"method": "r²SCAN", "program": "our DFT code", "energy_above_hull_meV_per_atom": 14, "magnetic_order": "none"}, "notes_on_the_results": {"notes": ["Part of Ta 5d lies far down, among the s bands, which pull its lower mark down to −9.5 eV, and can pull its centre too, which comes out at −3.81 eV, so neither is given as a value.", "Within 1.5 eV of the Fermi level the density of states, per eV and atom and averaged over about 0.1 eV, is highest (0.58) at −0.60 eV. It stays above half of that from −1.63 to −0.23 eV, which reaches beyond those 1.5 eV. Within 1.5 eV of the Fermi level it is lowest (0.19) at −0.05 eV.", "The remaining notes are on the crystal's structure and ground state.", "The crystal lies 14 meV per atom above another structure of this formula, one from OQMD in space group P6_3mc."]}, "run_times": {"this_property": ["Our DFT code, r²SCAN single point with density of states (8 atoms, 507 k-points, 3,174-point k-mesh for the density of states): 63 s on 4 vCPUs (AMD EPYC)."]}}